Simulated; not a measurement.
{"formula": "Y3Rh4Ga2", "space_group": "C2/m", "property": "Bader charges", "method": {"name": "r²SCAN, with Bader's analysis of the density", "program": "our DFT code", "known_error": "In our tests on over 100 crystals, our DFT code's and VASP's mean charges of an element differed by 0.01 e in the median, and by about 0.3 e at most, in perchlorates, where our DFT code's match a calculation with all the electrons."}, "notes": ["Sites are numbered by element in the order of the structure's list, and are given only where an element's atoms differ by 0.05 e or more.", "A Bader charge is not an oxidation state: in a salt it's usually smaller, and in an alloy it also counts how the atoms share the space.", "Our own script averages the atoms' charges, and gives any maximum of the density on a bond between two like atoms of a non-metal or metalloid to those atoms.", "Electrons between the atoms, as in an electride, count as an atom's unless the density has a maximum there."], "values": {"mean_charges_e": {"Y": 1.68, "Rh": -1.29, "Ga": 0.06}, "charges_of_unlike_sites_e": {"Y1": 1.73, "Y2": 1.65, "Rh1": -1.42, "Rh2": -1.15}, "mean_basin_volumes_Å3": {"Y": 15.8, "Rh": 23.4, "Ga": 16.9}}, "structure": {"cell": {"a": 9.921, "b": 4.149, "c": 8.548, "beta": 97.4}, "sites": [["Y", "2a", 0, 0, 0], ["Y", "4i", 0.3789, 0, 0.6189], ["Rh", "4i", 0.0938, 0, 0.6342], ["Rh", "4i", 0.2851, 0, 0.9119], ["Ga", "4i", 0.3168, 0, 0.2182]], "relaxed_in": "r²SCAN", "starting_structure": "a calculated one from the Alexandria database"}, "ground_state": {"method": "r²SCAN", "program": "our DFT code", "energy_above_hull_meV_per_atom": 55, "magnetic_order": "none"}, "run_times": {"this_property": ["Our DFT code, r²SCAN single point with Bader charges (9 atoms, 480 k-points): 22 s on 16 vCPUs (Intel Xeon)."]}}